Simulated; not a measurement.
{"formula": "FeV5(PO4)6", "space_group": "P1", "property": "relaxed structure and formation energy", "method": {"name": "r²SCAN+U (U = 2.5 eV on Fe and 1 eV on V)", "program": "dft", "known_error": "On oxides and halides with a U in our tests, it missed measured formation enthalpies by 0.03 eV per atom and volumes by 1% on average. Its competing phases and elements may have used any of our builds. Put on one zero, their energies agreed within 0.13 meV per atom in nine of ten, but about one magnetic run in fifty ended in another state."}, "notes": ["A learned potential took the relaxation's first steps, and DFT finished it. No distortion of lower symmetry was looked for, except any that an order of spins or orbitals brings, so the crystal may be unstable against one.", "The hull is built from a list of measured and predicted phases of these elements, in the same method. Most of those were relaxed by a learned potential and then loosely by DFT, which in a few left the potential's cell as it was.", "The energies of the metals with a U, and of O₂, F₂ and Cl₂, each have a shift that is fitted to measured formation enthalpies.", "A label such as V1 counts that element's sites, in the structure's order.", "The formation energy is relative to Fe's fitted energy, V's fitted energy, black P (measured enthalpies usually start from red P or else from white P, which lies higher) and O₂'s fitted energy.", "In our tests on oxides, the gap in r²SCAN with a U missed measured ones by 0.5 eV on average, and was about as often too wide as too narrow.", "r²SCAN+U can choose the wrong magnetic order, or give one to a crystal that really has none.", "With a U, an order of the d orbitals can distort a crystal far more than it really does."], "caution": "Some of these results are doubtful; see the notes after them.", "structure": {"cell": {"a": 8.268, "b": 8.383, "c": 8.384, "alpha": 61.37, "beta": 61.98, "gamma": 62.05}, "sites": [["Fe", "1a", 0, 0, 0], ["V", "1a", 0.2122, 0.2126, 0.2123], ["V", "1a", 0.3541, 0.3541, 0.3526], ["V", "1a", 0.4995, 0.4944, 0.4935], ["V", "1a", 0.7109, 0.7126, 0.7127], ["V", "1a", 0.8556, 0.8536, 0.8546], ["P", "1a", 0.1056, 0.4005, 0.8075], ["P", "1a", 0.308, 0.8961, 0.6035], ["P", "1a", 0.4015, 0.81, 0.1043], ["P", "1a", 0.6063, 0.3067, 0.8975], ["P", "1a", 0.8078, 0.1021, 0.3971], ["P", "1a", 0.9011, 0.6057, 0.3091], ["O", "1a", 0.0308, 0.2464, 0.8498], ["O", "1a", 0.1023, 0.9122, 0.7579], ["O", "1a", 0.108, 0.4512, 0.2934], ["O", "1a", 0.1778, 0.3592, 0.9627], ["O", "1a", 0.2489, 0.8483, 0.0284], ["O", "1a", 0.2598, 0.4156, 0.6045], ["O", "1a", 0.2924, 0.1009, 0.4489], ["O", "1a", 0.3506, 0.7436, 0.5316], ["O", "1a", 0.3581, 0.9631, 0.1757], ["O", "1a", 0.4175, 0.6054, 0.2584], ["O", "1a", 0.4512, 0.2905, 0.1011], ["O", "1a", 0.4612, 0.8574, 0.6792], ["O", "1a", 0.5329, 0.3477, 0.743], ["O", "1a", 0.6027, 0.2562, 0.4114], ["O", "1a", 0.6079, 0.7942, 0.9509], ["O", "1a", 0.6773, 0.4627, 0.8574], ["O", "1a", 0.7496, 0.5259, 0.3509], ["O", "1a", 0.7602, 0.1039, 0.9144], ["O", "1a", 0.7932, 0.9487, 0.6006], ["O", "1a", 0.8477, 0.0292, 0.2452], ["O", "1a", 0.86, 0.6752, 0.4629], ["O", "1a", 0.9155, 0.7588, 0.1057], ["O", "1a", 0.9512, 0.6033, 0.7909], ["O", "1a", 0.9621, 0.1787, 0.3533]], "relaxed_in": "r²SCAN+U (U = 2.5 eV on Fe and 1 eV on V)", "before_relaxation": {"source": "a calculated one from the Materials Project", "space_group": "R3", "cell": {"a": 8.626, "c": 20.954}, "sites": [["Fe", "3a", 0, 0, 0], ["V", "3a", 0, 0, 0.1447], ["V", "3a", 0, 0, 0.2888], ["V", "3a", 0, 0, 0.5009], ["V", "3a", 0, 0, 0.645], ["V", "3a", 0, 0, 0.7889], ["P", "9b", 0.0003, 0.2933, 0.8953], ["P", "9b", 0.0403, 0.6669, 0.0622], ["O", "9b", 0.0005, 0.1978, 0.956], ["O", "9b", 0.006, 0.8099, 0.4562], ["O", "9b", 0.0166, 0.1817, 0.5664], ["O", "9b", 0.0196, 0.8344, 0.069], ["O", "9b", 0.1385, 0.6667, 0.0014], ["O", "9b", 0.1395, 0.4721, 0.501], ["O", "9b", 0.1686, 0.4844, 0.8889], ["O", "9b", 0.1691, 0.6849, 0.39]]}}, "values": {"formation_energy_eV_per_atom": -2.461, "energy_above_hull_meV_per_atom": 49, "band_gap_eV": 0.43, "gap_is_direct": false, "least_direct_gap_eV": 0.47, "density_g_per_cm3": 3.42, "volume_Å3_per_atom": 11.87, "magnetic_order": "ferrimagnetic", "kind_of_order_is_decided_in_this_method": false, "net_moment_μB_per_formula_unit": 3.0, "dimensions_of_bonding": 3, "is_polar": true, "nearest_neighbours_Å": {"P–O": 1.5, "Fe–O": 1.9, "V–O": 1.91}, "neighbours": {"Fe": "6 O at 1.90 to 2.15 Å [FeO₆ octahedron, uneven bonds, angles 74 to 103°]", "V1, V3 and V4": "6 O at 1.91 to 2.09 Å [VO₆ octahedron, angles 77 to 100°]", "V2 and V5": "6 O at 2.01 to 2.11 Å [VO₆ octahedron, angles 75 to 105°]", "P1, P2, P3, P4, P5 and P6": "4 O at 1.50 to 1.58 Å", "O1, O5 and O20": "1 P at 1.50 to 1.51 Å and 1 Fe at 1.90 to 1.91 Å (P–O–Fe 148 to 150°)", "O2, O18 and O22": "1 P at 1.56 to 1.57 Å, 1 V at 2.02 to 2.09 Å and 1 Fe at 2.08 to 2.15 Å", "O3, O6, O7, O10, O11, O14, O15, O19 and O23": "1 P at 1.56 to 1.58 Å and 2 V at 2.01 to 2.11 Å", "O4, O8, O9, O12, O13, O16, O17, O21 and O24": "1 P at 1.50 to 1.51 Å and 1 V at 1.91 to 1.96 Å (P–O–V 150 to 154°)"}, "shortest_distances_of_other_pairs_Å": {"V–V": 2.85, "Fe–V": 2.93}, "lowest_mixture_of_other_formulas": [{"formula": "VPO4", "space_group": "Cmcm", "share_of_atoms": 0.833, "formation_energy_eV_per_atom": -2.574, "structure_is_from": "the Materials Project"}, {"formula": "FePO4", "space_group": "P-1", "share_of_atoms": 0.167, "formation_energy_eV_per_atom": -2.197, "structure_is_from": "the Materials Project"}], "energy_above_that_mixture_meV_per_atom": 49}, "notes_on_the_results": {"notes": ["The crystal's relaxation began in space group R3 with 36 atoms in the primitive cell, and didn't keep that symmetry.", "Through its 6 O, Fe shares a face with 1 V, and corners with 6 P. Through their 6 O, V1, V3 and V4 each share a face with 1 V, and corners with 6 P. Through its 6 O, V2 shares faces with 2 V, and corners with 6 P. Through its 6 O, V5 shares faces with 1 Fe and 1 V, and corners with 6 P. Through its 4 O, each P shares corners with 1 Fe and 5 V.", "The FePO₄ in the mixture lies 17 meV per atom below a measured form, which is in space group P3_121 (COD 1518115).", "No other structure of this formula was found to lie lower.", "The magnetic order is undecided, since the runs disagree on how the lowest states rank.", "Occupations of the d shells' natural orbitals, out of 1 for each spin, with U = 2.5 eV on Fe and 1 eV on V: Fe, majority 1.00, 0.99 × 4 and minority 0.22, 0.21, 0.11, 0.10, 0.09; V5, majority 0.99, 0.98, 0.23, 0.20, 0.14 and minority 0.19, 0.18, 0.09, 0.06, 0.05; V4, majority 0.98 × 2, 0.23, 0.21, 0.14 and minority 0.20, 0.19, 0.11, 0.08, 0.07; V3, majority 0.98 × 2, 0.24, 0.20, 0.14 and minority 0.20, 0.19, 0.11, 0.08, 0.07. Other sites are left out.", "The electrons with a U may settle in several states, and this is the lowest that a search found in this cell. The orbitals with a U have less symmetry than the starting structure, and the atoms were free to follow.", "The band gap runs from the top of the valence bands at a point near k = (0.29, 0, 0.52) in the minority spin to the bottom of the conduction bands at Γ in the other. The least direct gap within one spin lies at a point near k = (0.18, −0.03, 0.45). Here k is in the reciprocal axes of the conventional cell."]}, "run_times": {"relaxation_and_ground_state": ["The learned potential PET-OMat, first guess at the structure, which DFT may not use (36 atoms): 9 s on 4 vCPUs (Intel Xeon).", "r²SCAN+U single point, 4 runs (spin-polarised): from 75 s (36 atoms, 3×3×3 k-mesh) to 7.2 min (72 atoms, 18 k-points, light settings) on 16 vCPUs (AMD EPYC), summing to 12 min.", "r²SCAN+U search for the lowest filling of the orbitals, 3 runs (36 atoms, spin-polarised, light settings): from 8.3 min (8 k-points) to 36 min (9 k-points) on 4 vCPUs (AMD EPYC), summing to 58 min.", "r²SCAN+U single point, 62 runs: from 16 s (36 atoms, 3×3×3 k-mesh, light settings) to 15 min (36 atoms, 192 k-points, spin-polarised) on 16 vCPUs (AMD EPYC), summing to 81 min.", "r²SCAN+U relaxation, 15 runs: from 79 s (36 atoms, 120 k-points, 2 steps) to 14 min (36 atoms, 48 k-points, spin-polarised, 27 steps) on 16 vCPUs, summing to 93 min.", "r²SCAN+U single point with band energies, 2 runs (36 atoms, 120 k-points, spin-polarised): 78 s (bands at 37 k-points) and 4.0 min (bands at 231 k-points) on 16 vCPUs (AMD EPYC).", "Together these used 55 vCPU-hours."]}}